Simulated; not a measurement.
{"formula": "Mn4N", "space_group": "Pm-3m", "property": "magnetic moments under pressure", "method": {"name": "r²SCAN, from cells of slightly less and more volume with the shape and atoms relaxed, at 0 K", "program": "dft", "known_error": "In our tests of r²SCAN on three strongly magnetic metals, the net moment's fall with pressure was within 12% of the measured one in two of them, but three times too small in YFe₂, and in 29 crystals whose d ln m/d ln V was 1 or more, another meta-GGA found no magnetic order in half, and typically differed by a factor of two in the rest."}, "notes": ["r²SCAN can give V, Cr or Mn moments that are too large, or that the real metal lacks, and may then make it far too soft. In one test, on ten metals in which a third or more of the atoms were of those elements and had at least 1 μB, three bulk moduli were 24 to 43% below the measured ones, and the rest within 18%.", "The remaining notes are on the crystal's structure and ground state.", "r²SCAN can give a metal moments that are too large, or that the real one lacks, and can choose the wrong order.", "r²SCAN's large moments on Mn made several metals' volumes over 5% too large in our tests."], "caution": "The crystal's structure or ground state is in some doubt; see the notes after the results.", "structure": {"cell": {"a": 3.973}, "sites": [["Mn", "1a", 0, 0, 0], ["Mn", "3c", 0, 0.5, 0.5], ["N", "1b", 0.5, 0.5, 0.5]], "relaxed_in": "r²SCAN", "starting_structure": "a calculated one from the Materials Project"}, "values": {"log_moment_slope_with_log_volume": 0.61, "hydrostatic_bulk_modulus_GPa": 129}, "ground_state": {"method": "r²SCAN", "program": "dft", "energy_above_hull_meV_per_atom": 0, "magnetic_order": "ferrimagnetic"}, "notes_on_the_results": {"notes": ["With 2% less and more volume (steps of 0.02 in ln V), and the shape and atoms relaxed, in the same magnetic order, the pressure changes by +2.63 and −2.54 GPa, which is a bulk modulus of 129 GPa.", "The integral of the spin density's size, which is 3.05 μB per atom, changes by −1.28% when squeezed and by +1.16% when stretched, so d ln m/d ln V is 0.61. The net moment changes by −0.117 and +0.079 μB per formula unit.", "The remaining notes are on the crystal's structure and ground state.", "Learned potentials relaxed some other structures of this formula and put them higher, and DFT didn't calculate them, so one may still be lower."]}, "run_times": {"this_property": ["r²SCAN relaxation in a fixed cell, 3 runs (5 atoms, 1,372 k-points, spin-polarised, 1 step): 13 to 22 s each on 4 vCPUs, summing to 57 s."]}}